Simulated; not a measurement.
{"formula": "SmTl", "space_group": "Pm-3m", "property": "orbital make-up of the electronic states", "method": {"name": "r²SCAN, with Löwdin's projections of the states", "program": "our DFT code", "known_error": "In our tests on 61 crystals, our DFT code and VASP agreed within 0.05 eV on a centre and 1 point on a share nine times in ten, but another choice of orbitals often changes a share by 10 to 60% of itself, and typically moves a centre by 0.1 eV, or by 0.3 for an early metal's d and 0.7 for a metal's p."}, "notes": ["Our DFT code projects the states on free atoms' orbitals, made orthogonal by Löwdin's method, and our own script averages over energy, so counts and shares are approximate.", "A shell's centre is the mean energy of the middle 80% of its filled states, over all its element's atoms, and its marks are the means around their 10% and 90% points. Its count includes its share of the bonds, so a formally empty shell has one too.", "Energies are from the Fermi level, and states are counted down to −17 eV. A shell may have gaps between its marks, so its centre is a mean and needn't be a level. Weight in a distant band can pull a mark far out, and the centre too.", "Densities of states are of both spins, and are converged to about 5%, except beside narrow peaks and in dips. Those at the Fermi level are averaged over about 0.1 eV, so beside a steep edge they take in its tail.", "The rest of the states lies in shells that aren't named, such as most elements' outer s, or in no orbital, as between the atoms. Most metals' empty p shells aren't projected on, so their neighbours' counts and shares take in part of that weight.", "The d shell of Sm is wide enough to take in part of the neighbours' states, so its weight in the filled states and at the Fermi level can be too high.", "These states are calculated without spin–orbit coupling, which would split Tl 6p.", "The remaining notes are on the crystal's structure and ground state.", "Sm is calculated as trivalent, with its 4f electrons held in the core, so their moment and levels are left out. Its PAW file is pslibrary's, regenerated with an added f projector that was set by agreement with VASP.", "The ground state's values with spin–orbit coupling are our DFT code's without it, plus the changes that VASP finds in r²SCAN, since our DFT code can't add it with our PAW files that hold 4f electrons in the core."], "structure": {"cell": {"a": 3.835}, "sites": [["Sm", "1a", 0, 0, 0], ["Tl", "1b", 0.5, 0.5, 0.5]], "relaxed_in": "r²SCAN", "starting_structure": "a measured one from the Crystallography Open Database"}, "values": {"filled_shells": {"Sm 5d": {"electrons_per_atom": 2.1, "centre_eV": -1.86, "lower_mark_eV": -6.9, "upper_mark_eV": -0.2}, "Tl 6s": {"electrons_per_atom": 1.3, "centre_eV": -6.89, "lower_mark_eV": -8.0, "upper_mark_eV": -4.6}, "Tl 6p": {"electrons_per_atom": 2.1, "centre_eV": -1.78, "lower_mark_eV": -4.9, "upper_mark_eV": -0.5}}, "states_at_the_fermi_level_per_eV_per_atom": 0.61, "mean_states_per_eV_per_atom_in_ranges_from_the_fermi_level": {"−1.5 to 0 eV": 0.67, "−0.3 to 0 eV": 0.82, "0 to 0.3 eV": 0.33, "0 to 1.5 eV": 0.96}, "shares_at_the_fermi_level_percent": {"Sm 5d": 77, "Tl 6p": 17, "Tl 6s": 3, "the rest": 2}, "states_at_the_fermi_level_per_eV_per_atom_of_its_element": {"Sm 5d": 0.95, "Tl 6s": 0.036, "Tl 6p": 0.21}}, "ground_state": {"method": "r²SCAN", "program": "our DFT code", "energy_above_hull_meV_per_atom": 0, "magnetic_order_without_4f_moments": "none"}, "notes_on_the_results": {"notes": ["Within 1.5 eV of the Fermi level the density of states, per eV and atom and averaged over about 0.1 eV, is highest (1.91) at +0.80 eV. Within 1.5 eV of the Fermi level it is lowest (0.24) at +0.20 eV."]}, "run_times": {"this_property": ["Our DFT code, r²SCAN single point with density of states (2 atoms, 9×9×9 k-mesh, 17×17×17 k-mesh for the density of states): 7 s on 4 vCPUs (AMD EPYC)."]}}